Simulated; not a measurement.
{"formula": "C15H12BrNO", "space_group": "P2_1", "property": "relaxed structure and formation energy", "method": {"name": "r²SCAN+rVV10", "program": "dft", "known_error": "On molecular and organic crystals with hydrogen in our tests, none with a Hubbard U, it put 14 formation energies 0.1 eV per atom below their measured enthalpies, and made volumes 5% too small, on average. Its competing phases and elements may have used any of our builds. Put on one zero, their energies agreed within 0.13 meV per atom in nine of ten, but about one magnetic run in fifty ended in another state."}, "notes": ["The hull is built from a list of measured and predicted phases of these elements, in the same method. Most of those were relaxed by a learned potential and then loosely by DFT, which in a few left the potential's cell as it was.", "The formation energy leaves out zero-point energy, which matters with so much hydrogen, and in our tests those of compounds rich in N–H bonds lay 0.06 to 0.19 eV per atom below their measured enthalpies.", "The cohesive energy is relative to free atoms, and not to free molecules.", "An organic compound can lie far above the hull and still keep, since its bonds change only over high barriers.", "The groups are judged by their atoms' distances, and leave out bonds to metals.", "A label such as C1 counts that element's sites, in the structure's order.", "The formation energy is relative to graphite, H₂ molecules, O₂ molecules, N₂ molecules and solid Br₂.", "Our list of phases has no other structure of this formula, so none was compared.", "In a crystal of molecules, the gap in r²SCAN+rVV10 was typically 35 to 45% narrower than by G₀W₀ in our tests."], "values": {"formation_energy_eV_per_atom": -0.059, "energy_above_hull_meV_per_atom": 232, "cohesive_energy_eV_per_atom": 5.15, "band_gap_eV": 2.0, "gap_is_direct": true, "least_direct_gap_eV": 2.0, "density_g_per_cm3": 1.67, "volume_Å3_per_atom": 10.03, "magnetic_order": "none", "covalent_groups_of_non_metals_per_formula_unit": {"C15H12BrNO": 1}, "dimensions_of_bonding": 0, "is_polar": true, "nearest_neighbours_Å": {"H–N": 1.01, "C–H": 1.08, "C–O": 1.24, "C–C": 1.34, "C–N": 1.36, "C–Br": 1.91}, "neighbours": {"C1, C2, C3, C6, C7, C8, C10, C11, C12 and C14": "1 H at 1.08 to 1.09 Å and 2 C at 1.34 to 1.47 Å (C–C–C 118 to 126°)", "C4": "1 O at 1.24 Å and 2 C at 1.46 and 1.47 Å", "C5 and C9": "3 C at 1.40 to 1.46 Å", "C13": "1 N at 1.36 Å and 2 C at 1.41 Å", "C15": "2 C at 1.38 and 1.39 Å (122° apart) and 1 Br at 1.91 Å", "H1, H2, H3, H4, H5, H6, H7, H8, H10 and H11": "1 C at 1.08 to 1.09 Å", "H9": "1 N at 1.01 Å, facing 1 O at 1.94 Å (N–H···O 151°)", "H12": "1 N at 1.01 Å, facing 1 N at 2.14 Å (N–H···N 162°)", "O": "1 C at 1.24 Å", "N": "2 H at 1.01 Å (119° apart) and 1 C at 1.36 Å", "Br": "1 C at 1.91 Å"}, "lowest_mixture_of_other_formulas": [{"formula": "C", "share_of_atoms": 0.45}, {"formula": "CH4", "space_group": "I-43m", "share_of_atoms": 0.25, "formation_energy_eV_per_atom": -0.258, "structure_is_from": "the Materials Project"}, {"formula": "NH4Br", "space_group": "P-43m", "share_of_atoms": 0.2, "formation_energy_eV_per_atom": -0.6, "structure_is_from": "the Materials Project"}, {"formula": "H2O", "space_group": "R-3", "share_of_atoms": 0.1, "formation_energy_eV_per_atom": -1.067, "structure_is_from": "the Materials Project"}], "energy_above_that_mixture_meV_per_atom": 232}, "structure": {"cell": {"a": 7.914, "b": 4.598, "c": 16.67, "beta": 96.99}, "sites": [["C", "2a", 0.0701, 0, 0.2658], ["C", "2a", 0.0663, 0.0706, 0.5892], ["C", "2a", 0.0699, 0.5406, 0.136], ["C", "2a", 0.0811, 0.2228, 0.3296], ["C", "2a", 0.076, 0.8451, 0.6468], ["C", "2a", 0.0842, 0.3328, 0.077], ["C", "2a", 0.2096, 0.8629, 0.2465], ["C", "2a", 0.2093, 0.1828, 0.5616], ["C", "2a", 0.2153, 0.6454, 0.1839], ["C", "2a", 0.2387, 0.739, 0.6758], ["C", "2a", 0.2425, 0.2222, 0.064], ["C", "2a", 0.3747, 0.5333, 0.1711], ["C", "2a", 0.3719, 0.0757, 0.5915], ["C", "2a", 0.3834, 0.8498, 0.6489], ["C", "2a", 0.3853, 0.3247, 0.1121], ["H", "2a", 0.0287, 0.7515, 0.9595], ["H", "2a", 0.0576, 0.6588, 0.4332], ["H", "2a", 0.0553, 0.1199, 0.8547], ["H", "2a", 0.0536, 0.4501, 0.7664], ["H", "2a", 0.1992, 0.3549, 0.517], ["H", "2a", 0.2536, 0.5623, 0.7189], ["H", "2a", 0.2548, 0.0586, 0.0184], ["H", "2a", 0.331, 0.9189, 0.2808], ["H", "2a", 0.3709, 0.6119, 0.4095], ["H", "2a", 0.4885, 0.6095, 0.2077], ["H", "2a", 0.5083, 0.7651, 0.6706], ["H", "2a", 0.4928, 0.8721, 0.4671], ["O", "2a", 0.2226, 0.3035, 0.3627], ["N", "2a", 0.4858, 0.6817, 0.4363], ["Br", "2a", 0.3973, 0.6711, 0.9034]], "relaxed_in": "r²SCAN+rVV10", "before_relaxation": {"source": "a measured one from the Crystallography Open Database", "space_group": "P2_1", "cell": {"a": 8.001, "b": 4.626, "c": 17.115, "beta": 96.41}, "sites": [["C", "2a", 0.0666, 0, 0.2643], ["C", "2a", 0.0714, 0.0528, 0.5893], ["C", "2a", 0.0718, 0.5531, 0.1348], ["C", "2a", 0.0754, 0.2169, 0.328], ["C", "2a", 0.0809, 0.837, 0.6473], ["C", "2a", 0.0894, 0.3496, 0.0766], ["C", "2a", 0.2052, 0.8689, 0.2449], ["C", "2a", 0.2137, 0.1623, 0.5616], ["C", "2a", 0.2145, 0.6549, 0.1827], ["C", "2a", 0.2416, 0.7369, 0.6769], ["C", "2a", 0.2465, 0.2412, 0.0643], ["C", "2a", 0.3725, 0.5456, 0.1702], ["C", "2a", 0.3747, 0.0625, 0.5921], ["C", "2a", 0.3847, 0.8456, 0.65], ["C", "2a", 0.3865, 0.3414, 0.112], ["H", "2a", 0.0057, 0.7845, 0.9547], ["H", "2a", 0.0334, 0.6234, 0.431], ["H", "2a", 0.0344, 0.1224, 0.8578], ["H", "2a", 0.0372, 0.4537, 0.7628], ["H", "2a", 0.2037, 0.3029, 0.5225], ["H", "2a", 0.2514, 0.5945, 0.7155], ["H", "2a", 0.2575, 0.1054, 0.0251], ["H", "2a", 0.3062, 0.9192, 0.2741], ["H", "2a", 0.392, 0.6051, 0.4069], ["H", "2a", 0.4683, 0.6102, 0.201], ["H", "2a", 0.4893, 0.7746, 0.6703], ["H", "2a", 0.49, 0.8391, 0.4588], ["O", "2a", 0.2144, 0.2957, 0.3604], ["N", "2a", 0.4843, 0.6649, 0.4368], ["Br", "2a", 0.3982, 0.6931, 0.9032]]}}, "measured": ["Measured at an unlisted temperature: a = 8.001 Å, b = 4.626 Å, c = 17.115 Å and β = 96.41° (Acta Crystallographica E, 2005; COD 2207094). The relaxed volume is 4.4% smaller. In the measured cell, the relaxed fractional coordinates put every atom but H within 0.11 Å of its measured place, and every H within 0.27 Å. A measured place of H is often rough, above all where it was found with X-rays, which hardly see H and put it too near the atom that it is bonded to."], "notes_on_the_results": {"notes": ["DFT reaches this structure both by itself and after a learned potential has taken the relaxation's first steps. No distortion of lower symmetry was looked for, except any that an order of spins or orbitals brings, so the crystal may be unstable against one.", "The strongest bonds, judged by their lengths, form separate C₁₅H₁₂ONBr groups, and the shortest contact between those is H–O at 1.94 Å. Between atoms other than H it is O–N at 2.87 Å.", "No moments survive from a start with parallel spins.", "The band gap is direct, at a point near k = (0, 0.46, 0). Here k is in the reciprocal axes of the conventional cell."]}, "run_times": {"relaxation_and_ground_state": ["The learned potential PET-MAD, first guess at the structure, which DFT may not use (60 atoms): 56 s on 4 vCPUs (AMD EPYC).", "r²SCAN+rVV10 single point, 2 runs (60 atoms, 18 k-points, spin-polarised): 27 to 35 s each on 16 vCPUs (Intel Xeon).", "r²SCAN+rVV10 relaxation, 3 runs (60 atoms): from 26 s (18 k-points, 13 steps) to 57 s (15 k-points, 11 steps) on 16 vCPUs, summing to 2.2 min.", "r²SCAN+rVV10 single point with band energies, 4 runs (60 atoms, 18 k-points): from 27 s (bands at 15 k-points) to 69 s (bands at 56 k-points) on 16 vCPUs, summing to 2.9 min.", "Together these used 1.7 vCPU-hours."]}}